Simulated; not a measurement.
{"series": "recombinative desorption, as the reaction changes (crystal: Ge; face: (001)-2×1; cover of the other sites: none; site: the two atoms of one dimer; strain: strained by −1.5% in its plane)", "what_changes": "the reaction", "about": "These values are gathered from the members' own records, and the series may have further members that aren't given here. A pair of members is compared in the methods that have both. The methods disagree on it if two put it in opposite orders, each by more than any stated margin, and it's otherwise too close to tell if one is within that margin. Signs are counted likewise. A percentage is null where the mean size is within the margin. Agreement between methods doesn't show that they're right.", "quantities": [{"quantity": "the barrier from the lowest earlier minimum on the surface to the saddle, in eV", "methods_and_checks": ["Plane-wave PAW DFT on slabs in the DFT code, with no zero-point terms. A learned potential proposed the structures, r²SCAN+rVV10 converged them, and any other method is a single point on those. This sort of step missed our check against measurements. Against 6 measured barriers to the desorption of H₂ from Si, Ge and diamond, and of HCl and HBr from Ge, with zero-point terms added and the lowest of our mechanisms for each, r²SCAN+rVV10 was off by 0.33 eV on average (15% of their mean size), and too high in 4. On the same structures the error was 0.34 eV (15%) in HSE06-D3(BJ), 0.43 eV (19%) in rev-vdW-DF2, 0.49 eV (21%) in RPBE. Of 8 differences over 0.3 eV between those cases, r²SCAN+rVV10 had the right sign in 8, and was off by 0.63 eV (39%) on average. Most of the references rest on desorption peaks with an assumed prefactor, and are uncertain by about 15%. The largest misses, on diamond, are each for one mechanism. RPBE has no dispersion term, so can put a state that dispersion binds, as it does a large adsorbed molecule, far too high. The methods' agreement is therefore also counted without it."], "members": [{"member": "Cl* + H* → HCl(g), at the two atoms of one dimer (Ge–Cl and Ge–H)", "r²SCAN+rVV10": 1.64, "HSE06-D3(BJ)": 1.64, "rev-vdW-DF2": 1.39, "RPBE": 1.42}, {"member": "H* + H* → H₂(g), at the two atoms of one dimer (Ge–H and Ge–H)", "note": "Its own record lists a doubt.", "r²SCAN+rVV10": 1.97, "HSE06-D3(BJ)": 1.98, "rev-vdW-DF2": 1.7, "RPBE": 1.74}], "agreement": {"margin": 0.03, "all methods but RPBE": {"on_each_member's_sign": {"agree": 2, "disagree": 0}, "on_each_pair's_order": {"agree": 1, "disagree": 0}}, "all methods": {"on_each_member's_sign": {"agree": 2, "disagree": 0}, "on_each_pair's_order": {"agree": 1, "disagree": 0}}, "HSE06-D3(BJ) against r²SCAN+rVV10": {"on_each_member's_sign": {"agree": 2, "disagree": 0}, "on_each_pair's_order": {"agree": 1, "disagree": 0}, "mean_difference": 0.005, "mean_absolute_difference_as_percent_of_the_mean_size": 0.3, "mean_absolute_difference_in_changes_between_members_as_percent_of_their_mean_size": 3.0}, "rev-vdW-DF2 against r²SCAN+rVV10": {"on_each_member's_sign": {"agree": 2, "disagree": 0}, "on_each_pair's_order": {"agree": 1, "disagree": 0}, "mean_difference": -0.26, "mean_absolute_difference_as_percent_of_the_mean_size": 14.4, "mean_absolute_difference_in_changes_between_members_as_percent_of_their_mean_size": 6.1}, "RPBE against r²SCAN+rVV10": {"on_each_member's_sign": {"agree": 2, "disagree": 0}, "on_each_pair's_order": {"agree": 1, "disagree": 0}, "mean_difference": -0.225, "mean_absolute_difference_as_percent_of_the_mean_size": 12.5, "mean_absolute_difference_in_changes_between_members_as_percent_of_their_mean_size": 3.0}}}, {"quantity": "the largest rise on the whole way from the reactants to the products, any desorption included, in eV", "methods_and_checks": ["Plane-wave PAW DFT on slabs in the DFT code, with no zero-point terms. A learned potential proposed the structures, r²SCAN+rVV10 converged them, and any other method is a single point on those. This sort of step missed our check against measurements. Against 6 measured barriers to the desorption of H₂ from Si, Ge and diamond, and of HCl and HBr from Ge, with zero-point terms added and the lowest of our mechanisms for each, r²SCAN+rVV10 was off by 0.33 eV on average (15% of their mean size), and too high in 4. On the same structures the error was 0.34 eV (15%) in HSE06-D3(BJ), 0.43 eV (19%) in rev-vdW-DF2, 0.49 eV (21%) in RPBE. Of 8 differences over 0.3 eV between those cases, r²SCAN+rVV10 had the right sign in 8, and was off by 0.63 eV (39%) on average. Most of the references rest on desorption peaks with an assumed prefactor, and are uncertain by about 15%. The largest misses, on diamond, are each for one mechanism. RPBE has no dispersion term, so can put a state that dispersion binds, as it does a large adsorbed molecule, far too high. The methods' agreement is therefore also counted without it."], "members": [{"member": "Cl* + H* → HCl(g), at the two atoms of one dimer (Ge–Cl and Ge–H)", "r²SCAN+rVV10": 1.93, "HSE06-D3(BJ)": 1.89, "rev-vdW-DF2": 1.56, "RPBE": 1.42}, {"member": "H* + H* → H₂(g), at the two atoms of one dimer (Ge–H and Ge–H)", "note": "Its own record lists a doubt.", "r²SCAN+rVV10": 1.97, "HSE06-D3(BJ)": 1.98, "rev-vdW-DF2": 1.7, "RPBE": 1.74}], "agreement": {"margin": 0.03, "all methods but RPBE": {"on_each_member's_sign": {"agree": 2, "disagree": 0}, "on_each_pair's_order": {"agree": 1, "disagree": 0}}, "all methods": {"on_each_member's_sign": {"agree": 2, "disagree": 0}, "on_each_pair's_order": {"agree": 1, "disagree": 0}}, "HSE06-D3(BJ) against r²SCAN+rVV10": {"on_each_member's_sign": {"agree": 2, "disagree": 0}, "on_each_pair's_order": {"agree": 1, "disagree": 0}, "mean_difference": -0.015, "mean_absolute_difference_as_percent_of_the_mean_size": 1.3, "mean_absolute_difference_in_changes_between_members_as_percent_of_their_mean_size": 125.0}, "rev-vdW-DF2 against r²SCAN+rVV10": {"on_each_member's_sign": {"agree": 2, "disagree": 0}, "on_each_pair's_order": {"agree": 1, "disagree": 0}, "mean_difference": -0.32, "mean_absolute_difference_as_percent_of_the_mean_size": 16.4, "mean_absolute_difference_in_changes_between_members_as_percent_of_their_mean_size": 250.0}, "RPBE against r²SCAN+rVV10": {"on_each_member's_sign": {"agree": 2, "disagree": 0}, "on_each_pair's_order": {"agree": 1, "disagree": 0}, "mean_difference": -0.37, "mean_absolute_difference_as_percent_of_the_mean_size": 19.0, "mean_absolute_difference_in_changes_between_members_as_percent_of_their_mean_size": 700.0}}}, {"quantity": "the reaction energy, in eV", "methods_and_checks": ["Plane-wave PAW DFT on slabs in the DFT code, with no zero-point terms. A learned potential proposed the structures, r²SCAN+rVV10 converged them, and any other method is a single point on those. This sort of step missed our check against measurements. Against 6 measured barriers to the desorption of H₂ from Si, Ge and diamond, and of HCl and HBr from Ge, with zero-point terms added and the lowest of our mechanisms for each, r²SCAN+rVV10 was off by 0.33 eV on average (15% of their mean size), and too high in 4. On the same structures the error was 0.34 eV (15%) in HSE06-D3(BJ), 0.43 eV (19%) in rev-vdW-DF2, 0.49 eV (21%) in RPBE. Of 8 differences over 0.3 eV between those cases, r²SCAN+rVV10 had the right sign in 8, and was off by 0.63 eV (39%) on average. Most of the references rest on desorption peaks with an assumed prefactor, and are uncertain by about 15%. The largest misses, on diamond, are each for one mechanism. RPBE has no dispersion term, so can put a state that dispersion binds, as it does a large adsorbed molecule, far too high. The methods' agreement is therefore also counted without it."], "members": [{"member": "Cl* + H* → HCl(g), at the two atoms of one dimer (Ge–Cl and Ge–H)", "r²SCAN+rVV10": 1.93, "HSE06-D3(BJ)": 1.89, "rev-vdW-DF2": 1.56, "RPBE": 1.25}, {"member": "H* + H* → H₂(g), at the two atoms of one dimer (Ge–H and Ge–H)", "note": "Its own record lists a doubt.", "r²SCAN+rVV10": 1.22, "HSE06-D3(BJ)": 1.19, "rev-vdW-DF2": 0.8, "RPBE": 0.66}], "agreement": {"margin": 0.03, "all methods but RPBE": {"on_each_member's_sign": {"agree": 2, "disagree": 0}, "on_each_pair's_order": {"agree": 1, "disagree": 0}}, "all methods": {"on_each_member's_sign": {"agree": 2, "disagree": 0}, "on_each_pair's_order": {"agree": 1, "disagree": 0}}, "HSE06-D3(BJ) against r²SCAN+rVV10": {"on_each_member's_sign": {"agree": 2, "disagree": 0}, "on_each_pair's_order": {"agree": 1, "disagree": 0}, "mean_difference": -0.035, "mean_absolute_difference_as_percent_of_the_mean_size": 2.2, "mean_absolute_difference_in_changes_between_members_as_percent_of_their_mean_size": 1.4}, "rev-vdW-DF2 against r²SCAN+rVV10": {"on_each_member's_sign": {"agree": 2, "disagree": 0}, "on_each_pair's_order": {"agree": 1, "disagree": 0}, "mean_difference": -0.395, "mean_absolute_difference_as_percent_of_the_mean_size": 25.1, "mean_absolute_difference_in_changes_between_members_as_percent_of_their_mean_size": 7.0}, "RPBE against r²SCAN+rVV10": {"on_each_member's_sign": {"agree": 2, "disagree": 0}, "on_each_pair's_order": {"agree": 1, "disagree": 0}, "mean_difference": -0.62, "mean_absolute_difference_as_percent_of_the_mean_size": 39.4, "mean_absolute_difference_in_changes_between_members_as_percent_of_their_mean_size": 16.9}}}]}